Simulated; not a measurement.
{"series": "Responses to fields and strains: AlN with n Lu on cation sites, in a cell of 48 formula units, as a film at +2% strain", "what_changes": "the number n", "about": "These values are gathered from the members' own records, and the series may have further members that aren't given here. A pair of members is compared in the methods that have both. The methods disagree on it if two put it in opposite orders, each by more than any stated margin, and it's otherwise too close to tell if one is within that margin. Signs are counted likewise. A percentage is null where the mean size is within the margin. Agreement between methods doesn't show that they're right.", "quantities": [{"quantity": "the wurtzite phase's static permittivity along c", "methods_and_checks": ["DFT, for one domain at 0 K, from structures that the learned potential PET-MAD proposed. Each functional has its own relaxations. Against measurements, the static permittivity of stress-free cells in r²SCAN+rVV10 had errors of −35 to +15% (9 values) in AlN and its alloys."], "members": [{"member": "n = 0 (Al48N48)", "r²SCAN+rVV10": 9.54, "r²SCAN": 9.54, "PBEsol": 10.27, "LDA": 9.99}, {"member": "n = 4 (Al44Lu4N48)", "r²SCAN+rVV10": 10.52, "r²SCAN": 10.52, "PBEsol": 11.32, "LDA": 11.04}, {"member": "n = 8 (Al40Lu8N48)", "r²SCAN+rVV10": 11.49, "r²SCAN": 11.51, "PBEsol": 12.37, "LDA": 12.09}, {"member": "n = 16 (Al32Lu16N48)", "r²SCAN+rVV10": 13.47, "r²SCAN": 13.48, "PBEsol": 14.49, "LDA": 14.19}], "agreement": {"margin": 0.05, "all methods": {"on_each_member's_sign": {"agree": 4, "disagree": 0}, "on_each_pair's_order": {"agree": 6, "disagree": 0}}, "r²SCAN against r²SCAN+rVV10": {"on_each_member's_sign": {"agree": 4, "disagree": 0}, "on_each_pair's_order": {"agree": 6, "disagree": 0}, "mean_difference": 0.0075, "mean_absolute_difference_as_percent_of_the_mean_size": 0.1, "mean_absolute_difference_in_changes_between_members_as_percent_of_their_mean_size": 0.5}, "PBEsol against r²SCAN+rVV10": {"on_each_member's_sign": {"agree": 4, "disagree": 0}, "on_each_pair's_order": {"agree": 6, "disagree": 0}, "mean_difference": 0.857, "mean_absolute_difference_as_percent_of_the_mean_size": 7.6, "mean_absolute_difference_in_changes_between_members_as_percent_of_their_mean_size": 7.4}, "LDA against r²SCAN+rVV10": {"on_each_member's_sign": {"agree": 4, "disagree": 0}, "on_each_pair's_order": {"agree": 6, "disagree": 0}, "mean_difference": 0.572, "mean_absolute_difference_as_percent_of_the_mean_size": 5.1, "mean_absolute_difference_in_changes_between_members_as_percent_of_their_mean_size": 7.0}}}, {"quantity": "the wurtzite phase's e33, in C/m²", "methods_and_checks": ["DFT, for one domain at 0 K, from structures that the learned potential PET-MAD proposed. Each functional has its own relaxations. Against measurements, the constants e of stress-free cells in r²SCAN+rVV10 had errors of −13 to +24% (14 values) in AlN and its alloys."], "members": [{"member": "n = 0 (Al48N48)", "r²SCAN+rVV10": 1.9, "r²SCAN": 1.85, "PBEsol": 2.0, "LDA": 2.07}, {"member": "n = 4 (Al44Lu4N48)", "r²SCAN+rVV10": 2.15, "r²SCAN": 2.09, "PBEsol": 2.27, "LDA": 2.35}, {"member": "n = 8 (Al40Lu8N48)", "r²SCAN+rVV10": 2.33, "r²SCAN": 2.27, "PBEsol": 2.47, "LDA": 2.57}, {"member": "n = 16 (Al32Lu16N48)", "r²SCAN+rVV10": 2.68, "r²SCAN": 2.61, "PBEsol": 2.85, "LDA": 2.96}], "agreement": {"margin": 0.015, "all methods": {"on_each_member's_sign": {"agree": 4, "disagree": 0}, "on_each_pair's_order": {"agree": 6, "disagree": 0}}, "r²SCAN against r²SCAN+rVV10": {"on_each_member's_sign": {"agree": 4, "disagree": 0}, "on_each_pair's_order": {"agree": 6, "disagree": 0}, "mean_difference": -0.06, "mean_absolute_difference_as_percent_of_the_mean_size": 2.6, "mean_absolute_difference_in_changes_between_members_as_percent_of_their_mean_size": 2.4}, "PBEsol against r²SCAN+rVV10": {"on_each_member's_sign": {"agree": 4, "disagree": 0}, "on_each_pair's_order": {"agree": 6, "disagree": 0}, "mean_difference": 0.133, "mean_absolute_difference_as_percent_of_the_mean_size": 5.8, "mean_absolute_difference_in_changes_between_members_as_percent_of_their_mean_size": 9.1}, "LDA against r²SCAN+rVV10": {"on_each_member's_sign": {"agree": 4, "disagree": 0}, "on_each_pair's_order": {"agree": 6, "disagree": 0}, "mean_difference": 0.222, "mean_absolute_difference_as_percent_of_the_mean_size": 9.8, "mean_absolute_difference_in_changes_between_members_as_percent_of_their_mean_size": 14.7}}}, {"quantity": "the wurtzite phase's d33 with its plane clamped, in pm/V", "methods_and_checks": ["DFT, for one domain at 0 K, from structures that the learned potential PET-MAD proposed. Each functional has its own relaxations. Against measurements, the constants d of stress-free cells in r²SCAN+rVV10 had errors of −22 to +28% (9 values) in AlN and its alloys."], "members": [{"member": "n = 0 (Al48N48)", "r²SCAN+rVV10": 5.85, "r²SCAN": 5.7, "PBEsol": 6.8, "LDA": 6.71}, {"member": "n = 4 (Al44Lu4N48)", "r²SCAN+rVV10": 7.67, "r²SCAN": 7.44, "PBEsol": 8.99, "LDA": 8.92}, {"member": "n = 8 (Al40Lu8N48)", "r²SCAN+rVV10": 9.37, "r²SCAN": 9.1, "PBEsol": 11.11, "LDA": 11.06}, {"member": "n = 16 (Al32Lu16N48)", "r²SCAN+rVV10": 13.58, "r²SCAN": 13.21, "PBEsol": 16.2, "LDA": 16.07}], "agreement": {"margin": 0.05, "all methods": {"on_each_member's_sign": {"agree": 4, "disagree": 0}, "on_each_pair's_order": {"agree": 6, "disagree": 0}}, "r²SCAN against r²SCAN+rVV10": {"on_each_member's_sign": {"agree": 4, "disagree": 0}, "on_each_pair's_order": {"agree": 6, "disagree": 0}, "mean_difference": -0.255, "mean_absolute_difference_as_percent_of_the_mean_size": 2.8, "mean_absolute_difference_in_changes_between_members_as_percent_of_their_mean_size": 2.8}, "PBEsol against r²SCAN+rVV10": {"on_each_member's_sign": {"agree": 4, "disagree": 0}, "on_each_pair's_order": {"agree": 6, "disagree": 0}, "mean_difference": 1.66, "mean_absolute_difference_as_percent_of_the_mean_size": 18.2, "mean_absolute_difference_in_changes_between_members_as_percent_of_their_mean_size": 21.8}, "LDA against r²SCAN+rVV10": {"on_each_member's_sign": {"agree": 4, "disagree": 0}, "on_each_pair's_order": {"agree": 6, "disagree": 0}, "mean_difference": 1.57, "mean_absolute_difference_as_percent_of_the_mean_size": 17.2, "mean_absolute_difference_in_changes_between_members_as_percent_of_their_mean_size": 21.4}}}, {"quantity": "the wurtzite phase's thickness coupling kt², in %", "methods_and_checks": ["DFT, for one domain at 0 K, from structures that the learned potential PET-MAD proposed. Each functional has its own relaxations. Against measurements, the coupling of stress-free cells in r²SCAN+rVV10 had errors of −4 to +94% (7 values) in AlN and its alloys."], "members": [{"member": "n = 0 (Al48N48)", "r²SCAN+rVV10": 11.6, "r²SCAN": 11.1, "PBEsol": 13.0, "LDA": 13.6}, {"member": "n = 4 (Al44Lu4N48)", "r²SCAN+rVV10": 15.0, "r²SCAN": 14.3, "PBEsol": 16.9, "LDA": 17.7}, {"member": "n = 8 (Al40Lu8N48)", "r²SCAN+rVV10": 17.6, "r²SCAN": 16.8, "PBEsol": 20.1, "LDA": 21.0}, {"member": "n = 16 (Al32Lu16N48)", "r²SCAN+rVV10": 23.4, "r²SCAN": 22.4, "PBEsol": 26.5, "LDA": 27.4}], "agreement": {"margin": 0.15, "all methods": {"on_each_member's_sign": {"agree": 4, "disagree": 0}, "on_each_pair's_order": {"agree": 6, "disagree": 0}}, "r²SCAN against r²SCAN+rVV10": {"on_each_member's_sign": {"agree": 4, "disagree": 0}, "on_each_pair's_order": {"agree": 6, "disagree": 0}, "mean_difference": -0.75, "mean_absolute_difference_as_percent_of_the_mean_size": 4.4, "mean_absolute_difference_in_changes_between_members_as_percent_of_their_mean_size": 4.2}, "PBEsol against r²SCAN+rVV10": {"on_each_member's_sign": {"agree": 4, "disagree": 0}, "on_each_pair's_order": {"agree": 6, "disagree": 0}, "mean_difference": 2.23, "mean_absolute_difference_as_percent_of_the_mean_size": 13.2, "mean_absolute_difference_in_changes_between_members_as_percent_of_their_mean_size": 15.0}, "LDA against r²SCAN+rVV10": {"on_each_member's_sign": {"agree": 4, "disagree": 0}, "on_each_pair's_order": {"agree": 6, "disagree": 0}, "mean_difference": 3.02, "mean_absolute_difference_as_percent_of_the_mean_size": 17.9, "mean_absolute_difference_in_changes_between_members_as_percent_of_their_mean_size": 17.6}}}, {"quantity": "the wurtzite phase's C33, in GPa", "methods_and_checks": ["DFT, for one domain at 0 K, from structures that the learned potential PET-MAD proposed. Each functional has its own relaxations. Against measurements, the stiffness of stress-free cells in r²SCAN+rVV10 had errors of −16 to +14% (19 values) in AlN and its alloys."], "members": [{"member": "n = 0 (Al48N48)", "r²SCAN+rVV10": 324.0, "r²SCAN": 325.0, "PBEsol": 295.0, "LDA": 308.0}, {"member": "n = 4 (Al44Lu4N48)", "r²SCAN+rVV10": 280.0, "r²SCAN": 281.0, "PBEsol": 253.0, "LDA": 264.0}, {"member": "n = 8 (Al40Lu8N48)", "r²SCAN+rVV10": 249.0, "r²SCAN": 249.0, "PBEsol": 223.0, "LDA": 232.0}, {"member": "n = 16 (Al32Lu16N48)", "r²SCAN+rVV10": 198.0, "r²SCAN": 198.0, "PBEsol": 176.0, "LDA": 184.0}], "agreement": {"margin": 1.5, "all methods": {"on_each_member's_sign": {"agree": 4, "disagree": 0}, "on_each_pair's_order": {"agree": 6, "disagree": 0}}, "r²SCAN against r²SCAN+rVV10": {"on_each_member's_sign": {"agree": 4, "disagree": 0}, "on_each_pair's_order": {"agree": 6, "disagree": 0}, "mean_difference": 0.5, "mean_absolute_difference_as_percent_of_the_mean_size": 0.2, "mean_absolute_difference_in_changes_between_members_as_percent_of_their_mean_size": 1.0}, "PBEsol against r²SCAN+rVV10": {"on_each_member's_sign": {"agree": 4, "disagree": 0}, "on_each_pair's_order": {"agree": 6, "disagree": 0}, "mean_difference": -26.0, "mean_absolute_difference_as_percent_of_the_mean_size": 9.9, "mean_absolute_difference_in_changes_between_members_as_percent_of_their_mean_size": 5.4}, "LDA against r²SCAN+rVV10": {"on_each_member's_sign": {"agree": 4, "disagree": 0}, "on_each_pair's_order": {"agree": 6, "disagree": 0}, "mean_difference": -15.8, "mean_absolute_difference_as_percent_of_the_mean_size": 6.0, "mean_absolute_difference_in_changes_between_members_as_percent_of_their_mean_size": 2.2}}}]}